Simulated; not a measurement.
{"formula": "Ca2GeO4", "space_group": "Pnma", "property": "point defect", "of": {"defect": "O vacancy", "site": ["O", "8d", 0.1637, 0.5438, 0.2837]}, "method": {"name": "r²SCAN supercell at one k-point, searched from several starting structures in PBEsol, corrected for its size, and set against HSE06's band edges, with the energies of the states that are stable or nearly so from a larger supercell of 280 atoms", "program": "VASP 6.6.1, with our DFT code for the band edges and the permittivity, and pydefect 0.10.1 for the correction", "known_error": "Seven anion vacancies' levels were 0.6 eV from measured ones on average; formation energies were 0.5 eV off for Schottky and Frenkel pairs, nearly all in halides, and a like calculation of neutral oxygen vacancies was 0.8 eV off; those tests had no larger supercell."}, "notes": ["Only the nearest neighbours are listed, so longer bonds may be left out. An element's sites are numbered in the order in which the structure lists them. HSE06 often makes so wide a gap too narrow, by a few tenths of an eV or, in the widest, by over 2 eV, so levels may lie further from one edge or both than is given, and one just inside the true gap may be missed. The edges' error also passes into the formation energies of charged states, and of those with a shallow or localised carrier.", "The remaining notes are on the crystal's structure and ground state.", "The gap in r²SCAN is typically 20 to 30% too narrow, by our tests."], "caution": "Some of these results are doubtful; see the notes after them.", "structure": {"cell": {"a": 11.388, "b": 6.778, "c": 5.238}, "sites": [["Ca", "4a", 0, 0, 0], ["Ca", "4c", 0.2204, 0.25, 0.4922], ["Ge", "4c", 0.4039, 0.25, 0.9303], ["O", "4c", 0.0461, 0.25, 0.7124], ["O", "4c", 0.4072, 0.25, 0.2634], ["O", "8d", 0.1637, 0.5438, 0.2837]], "relaxed_in": "r²SCAN", "starting_structure": "a measured one from the Crystallography Open Database"}, "values": {"host_band_gap_eV": 5.46, "stable_charges": [2, 0], "further_charges_may_be_stable": true, "transition_levels": [{"charges": "+2/0", "above_valence_band_eV": 2.57, "below_conduction_band_eV": 2.89}], "formation_energy_with_fermi_level_at_valence_band_top_eV": {"+2": -4.14, "+1": -1.46, "0": 0.99}, "formation_energy_with_fermi_level_in_mid_gap_eV": 0.99, "growth_for_these_energies": {"favours_the_defect": "most", "chemical_potentials_from_elements_at_0_K_eV": {"O": -3.37}, "in_equilibrium_with": ["elemental Ge", "solid CaO from the Materials Project"]}, "opposite_growth": {"chemical_potentials_from_elements_at_0_K_eV": {"O": -1.1}, "in_equilibrium_with": ["O₂ gas at 1000 K and 1 bar"], "adds_to_formation_energy_eV": 2.27}, "capture_of_a_carrier": {"charge_before": 2, "captures": "electron", "zero_phonon_line_eV": 2.78, "relaxation_energy_eV": 2.01, "mean_phonon_energy_meV": 15, "huang_rhys_factor": 131.9, "classical_barrier_to_nonradiative_capture_eV": 0.07, "emission_peak_if_radiative_eV": null, "emission_width_at_300_K_eV": null}}, "ground_state": {"method": "r²SCAN", "program": "our DFT code", "energy_above_hull_meV_per_atom": 0, "magnetic_order": "none"}, "notes_on_the_results": {"notes": ["Charges from +2 to 0 were calculated, in a supercell of 112 atoms whose images lie 12.5 Å apart. There, at one mean-value k-point, away from Γ, VASP relaxed 16 defect structures with PBEsol, and then, with r²SCAN, the best at each charge that the defect held. A relaxation stops, often at its first step in the second functional, once it is predicted to gain under 4 meV more in the first or 8 meV in the second, and that gain is counted. One that runs out of steps may have up to 50 meV left. The size correction (after Kumagai and Oba) uses a static permittivity of 7.6 to 8.1 by axis. Each of three sites of O had its own search through the charges. The numbers here are for the site O3, on which the defect costs least in r²SCAN, to within 0.1 eV, in mid-gap.", "Aligned by the mean electrostatic potential, HSE06's valence-band top lies 0.79 eV below r²SCAN's, and its conduction-band bottom 0.34 eV above r²SCAN's, whose gap is 4.33 eV with the supercell's settings. Unless it is said below, a deep level stays put while those edges move, so its depth changes by that edge's shift.", "With r²SCAN, VASP also relaxed the states that are stable or nearly so in a larger supercell, of 280 atoms whose images lie 16.9 Å apart, and corrected them likewise. That changed their energies by +0.02 eV at +2, −0.01 eV at +1 and 0.00 eV at 0. The results include those changes, while the structures, the relaxation that follows a capture and any other state's energy are the first cell's. Counting from the valence-band top, the first cell alone gave (+2/0) at 2.58 eV.", "The level (+2/0) takes more than one electron at once (negative U), and there the charge +1 lies 0.11 eV higher.", "At a charge of +2, one Ge atom nearby moves 1.0 Å away from the site, and then has 4 O at 1.74 to 1.92 Å. At a charge of 0, its nearest Ge (at first 1.77 Å away) moves about 0.3 Å inwards.", "At a charge of +2 the defect can capture an electron from the conduction-band bottom, which frees 2.78 eV. The atoms then move, by 10.2 amu^½ Å in mass-weighted distance, and give 2.01 eV to phonons, so the emission peaks at 0.77 eV. Of that relaxation, 0.29 eV is the correction for the cell's size, mostly for the ions' polarisation beyond it. The motion and its forces are only those within the cell. By the forces that set off that motion, the phonons' mean energy is 15 meV, and so the Huang–Rhys factor is 132. That makes the band 0.41 eV wide at half its height in the cold, and 0.77 eV at 300 K. The two states' parabolas cross 0.07 eV up, which is the classical barrier to capture without light. Any error in HSE06's gap passes into these energies. This capture is at the level (+2/+1), 2.68 eV above the valence-band top and 2.78 eV below the conduction-band bottom. That isn't among the levels above, since the state at a charge of +1 misses being stable by 0.11 eV where it comes nearest. In that state, with one unpaired electron and 91% of the atoms' spin on one Ge and three O, its nearest Ge (at first 1.77 Å away) moves about 0.05 Å inwards. Stiff modes rule the phonons' mean energy, so the Huang–Rhys factor is a lower bound. By these energies so much of what the capture frees goes to phonons that it would hardly give light, so its peak and width are only for information. In our tests in GaN, this method's emission peaks were 0.15 to 0.9 eV too low.", "No run was made at a negative charge, since the search stops where PBEsol shows no level of the defect's own for more electrons, so such a state isn't ruled out.", "The levels on the other sites are only for information, and are from r²SCAN's energies in the first supercell, counted from HSE06's valence-band top. On O1 it costs 0.28 eV more in mid-gap, and has (+2/+1) at 1.91 eV; (+1/0) at 2.45 eV. On O2 it costs 0.05 eV less in mid-gap, and has (+2/+1) at 0.89 eV; (+1/0) at 2.04 eV. Another site is within 0.1 eV of the cheapest somewhere in the gap, and its donor and deepest levels may differ from the reported site's by over 0.25 eV, so the real crystal may have both sites' levels.", "O₂ is taken as no richer than at 1000 K and 1 bar, and all else is at 0 K. With the Fermi level less than 2.07 eV above the valence-band top its energy is below zero, so it would form until it had pushed the Fermi level back.", "The remaining notes are on the crystal's structure and ground state.", "Learned potentials relaxed some other structures of this formula and put them higher, and DFT didn't calculate them, so one may still be lower."]}, "run_times": {"this_property": ["Our DFT code, r²SCAN single point (28 atoms, 24 k-points): 15 s on 4 vCPUs (AMD EPYC).", "Our DFT code, HSE06 single point with band energies (28 atoms, 18 k-points, bands at 6 k-points): 3.6 min on 16 vCPUs (AMD EPYC).", "Our DFT code, r²SCAN single point with band energies (28 atoms, 64 k-points, bands at 4 k-points): 23 s on 16 vCPUs (AMD EPYC).", "Our DFT code, r²SCAN DFPT Γ-point phonons, permittivity and Born charges with their ground state (28 atoms, 24 k-points, further k-points of its own for the field's response): 71 s on 16 vCPUs (AMD EPYC).", "pydefect, finite-size charge corrections, 22 runs: 2 to 3 s each on 4 vCPUs, summing to 49 s.", "Its runs, timed or not, include those on the perfect crystal, and any on an element, but not those behind its hull of competing phases."]}}